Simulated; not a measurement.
{"formula": "PbMgCdO4", "space_group": "Imma", "property": "Bader charges", "method": {"name": "r²SCAN, with Bader's analysis of the density", "program": "our DFT code", "known_error": "In our tests on over 100 crystals, our DFT code's and VASP's mean charges of an element differed by 0.01 e in the median, and by about 0.3 e at most, in perchlorates, where our DFT code's match a calculation with all the electrons."}, "notes": ["Sites are numbered by element in the order of the structure's list, and are given only where an element's atoms differ by 0.05 e or more.", "A Bader charge is not an oxidation state: in a salt it's usually smaller, and in an alloy it also counts how the atoms share the space.", "Our own script averages the atoms' charges, and gives any maximum of the density on a bond between two like atoms of a non-metal or metalloid to those atoms.", "The values leave out spin–orbit coupling.", "The remaining notes are on the crystal's structure and ground state.", "The gap of an oxide of Zn, Cd, In or tetravalent Sn in r²SCAN is often half the real one."], "values": {"mean_charges_e": {"Pb": 2.08, "Mg": 1.76, "Cd": 1.27, "O": -1.28}, "charges_of_unlike_sites_e": {"O1": -1.31, "O2": -1.24}, "mean_basin_volumes_Å3": {"Pb": 13.8, "Mg": 4.8, "Cd": 17.5, "O": 14.5}}, "structure": {"cell": {"a": 6.329, "b": 6.625, "c": 8.975}, "sites": [["Pb", "4a", 0, 0, 0], ["Mg", "4c", 0.25, 0.25, 0.25], ["Cd", "4e", 0, 0.25, 0.6416], ["O", "8h", 0, 0.0352, 0.2362], ["O", "8i", 0.2309, 0.25, 0.0129]], "relaxed_in": "r²SCAN", "starting_structure": "a calculated one from the Alexandria database"}, "ground_state": {"method": "r²SCAN", "program": "our DFT code", "energy_above_hull_meV_per_atom": 2, "magnetic_order": "none"}, "run_times": {"this_property": ["Our DFT code, r²SCAN single point with Bader charges (14 atoms, 192 k-points): 29 s on 4 vCPUs (Intel Xeon)."]}}